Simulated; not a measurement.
{"formula": "Fe2CoSi", "space_group": "F-43m", "property": "relaxed structure and ground state", "method": {"name": "AM05", "program": "VASP 6.6.1", "in_general": "The crystal is relaxed with density functional theory in VASP, a plane-wave PAW code, using AM05, a GGA functional, with spin. DFT starts from a learned potential's guess (PET-MAD or PET-OMat) where that lies near the starting structure, and from the starting structure too where the guess goes far. A few collinear magnetic orders are tried wherever a moment survives, and the relaxation keeps the starting symmetry unless such an order lowers it. All this is at 0 K, for perfectly ordered crystals, without zero-point energy, spin–orbit coupling, a Hubbard U or long-range dispersion forces. VASP gives the energies, forces and stresses, and our own optimiser moves the atoms and the cell, with the stress corrected for the finite cutoff."}, "structure": {"cell": {"a": 5.524}, "sites": [["Fe", "4a", 0, 0, 0], ["Fe", "4c", 0.25, 0.25, 0.25], ["Co", "4b", 0.5, 0.5, 0.5], ["Si", "4d", 0.75, 0.75, 0.75]], "relaxed_in": "AM05", "starting_structure": "a calculated one from the Materials Project", "before_relaxation": {"space_group": "F-43m", "cell": {"a": 5.559}, "sites": [["Fe", "4a", 0, 0, 0], ["Fe", "4c", 0.25, 0.25, 0.25], ["Co", "4b", 0.5, 0.5, 0.5], ["Si", "4d", 0.75, 0.75, 0.75]]}}, "values": {"volume_Å3_per_atom": 10.53, "density_g_per_cm3": 7.83, "formation_energy_eV_per_atom": -0.422, "band_gap_eV": 0.0, "magnetic_order": "ferromagnetic", "net_spin_moment_μB_per_formula_unit": 4.83, "largest_atomic_spin_moment_μB": 2.59}, "notes_on_the_results": {"notes": ["Relaxed Fe₂CoSi: space group F-43m, 4 atoms in the primitive cell, 10.53 Å³ per atom, 7.83 g/cm³", "Neighbours: Fe1 has 4 Fe at 2.39 Å, 4 Si at 2.39 Å and 6 Co at 2.76 Å. Fe2 has 4 Fe at 2.39 Å, 4 Co at 2.39 Å and 6 Si at 2.76 Å. Co has 10 Fe (4 at 2.39 and 6 at 2.76 Å) and 4 Si at 2.39 Å. Si has 10 Fe (4 at 2.39 and 6 at 2.76 Å) and 4 Co at 2.39 Å. The shortest Co–Co distance is 3.91 Å and Si–Si 3.91 Å.", "Formation energy: −0.422 eV per atom, from hcp Fe (space group P6_3/mmc, antiferromagnetic in AM05, unlike the real metal; AM05 puts this form 46 meV per atom lower than bcc Fe), ferromagnetic hcp Co (space group P6_3/mmc) and Si (space group Fd-3m).", "Magnetism: ferromagnetic, with a net moment of 4.83 μB per formula unit (μ₀M = 1.336 T). The moments within atomic spheres, whose radii are about 0.4 of each atom's shortest bond and so grow with it, are Fe1 1.29, Fe2 2.59, Co 1.02, Si −0.03 μB.", "This is the lowest state found from 17 collinear starts. On the structure relaxed from parallel spins, rougher runs with fewer k-points give the states these energies in meV per Fe or Co atom, by the share of pairs that are opposed: parallel, 0; 1/4 of Fe1–Fe2 at 2.39 Å and 1/3 of Co–Fe1 at 2.76 Å (0.8 μB on Co), +100; 1/4 of Fe1–Fe2 at 2.39 Å and half of Co–Fe1 at 2.76 Å (0.5 μB on Co), +118. With each relaxed and with the full k-points, the best other state of short period lies 117 meV per Fe or Co atom higher. An order that turns over less often, as with two layers up and two down, or unevenly, as with one spin in four, lies closer to parallel spins, at +100 meV per Fe or Co atom in the rougher runs, but isn't counted as the best other state. The list leaves out further states, from +136 up.", "Band gap (AM05): none, so it is a metal. The density of states at the Fermi level, averaged over about 0.1 eV, is 0.42 per eV per atom. Its spin polarisation is 57%, in favour of the majority spin."]}, "run_times": {"this_calculation": ["The learned potential PET-OMat, first guess at the structure, which DFT may not use (4 atoms): 11 s on 4 vCPUs (AMD EPYC).", "VASP, AM05 single point, 19 runs: from 11 s (4 atoms, 8×8×8 k-mesh, light settings) to 15 min (4 atoms, 8×8×8 k-mesh, spin-polarised, light settings) on 16 vCPUs, summing to 58 min.", "VASP, AM05 single point (16 atoms, 128 k-points, spin-polarised, light settings): 4.5 min on 32 vCPUs (AMD EPYC).", "The learned potential PET-OMat, finite-difference Hessian to precondition DFT's relaxation, 4 runs: from 8 s (8 atoms) to 14 s (4 atoms) on 4 vCPUs, summing to 45 s.", "VASP, AM05 relaxation, 4 runs (spin-polarised): from 71 s (4 atoms, 432 k-points, 3 steps) to 4.9 min (8 atoms, 256 k-points, 4 steps) on 16 vCPUs, summing to 12 min.", "VASP, AM05 single point with band energies (4 atoms, 14×14×14 k-mesh, bands at 108 k-points, spin-polarised): 72 s on 16 vCPUs (AMD EPYC).", "Together these used 22 vCPU-hours."]}}